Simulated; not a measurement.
{"formula": "SrZnSn", "space_group": "P6_3/mmc", "property": "Seebeck coefficient against doping and temperature", "of": {"carriers": "holes"}, "method": {"name": "Boltzmann equation at a constant relaxation time, on r²SCAN's bands with spin–orbit coupling", "program": "The DFT code and BoltzTraP2 26.3.1", "known_error": "In our tests on six undoped semimetals at 300 K, it had the wrong sign in four, and missed the measured coefficients by 9 to 177 μV/K. In later tests with the DFT code on ScAs and WSi₂, whose bands overlap by over 1 eV, it had the right signs, and missed their small coefficients by up to 7 μV/K. Our only test on a doped crystal whose bands overlap by over 0.1 eV in r²SCAN was Cu₃SbSe₄, which is really a semiconductor, and there it missed measured coefficients by up to 340 μV/K. Our checks add no k-points between the lines that a note describes, so a value can occasionally be off by several times what they show, above all where many bands cross near an edge, as in a supercell."}, "notes": ["Each mass is that of one parabolic band with as many holes and the same conductivity or Seebeck coefficient. Those are of the holes alone, and count the undoped crystal's own among them.", "The values without an axis are for grains of all orientations side by side.", "While one sign of carrier conducts, the coefficient depends on how the relaxation time changes with energy, and not on its length. The second set of values has scattering in proportion to the density of states, which in doped crystals missed measurements by more, nearly always falling short, and sometimes had the wrong sign. Among undoped semimetals it had the measured sign in CoSi, NbP, NbAs, TaAs and ScAs, but on r²SCAN's bands not in Fe₂VAl.", "Doping only moves the Fermi level in the static crystal's bands, which is crude at 10²¹ per cm³. Phonon drag and polarons are left out, and whether the crystal can be so doped or so heated isn't calculated."], "caution": "Some of these results are doubtful; see the notes after them.", "values": {"net_doping_per_cm3": [1e+18, 1e+19, 1e+20, 1e+21], "seebeck_coefficient_microvolt_per_K": {"300 K": [-20, -19, -7, 13], "600 K": [-22, -20, -4, 27], "900 K": [-19, -18, -5, 43]}, "seebeck_coefficient_with_scattering_by_density_of_states_microvolt_per_K": {"300 K": [107, 106, 92, -11], "600 K": [83, 81, 68, -16], "900 K": [64, 63, 55, -16]}, "seebeck_coefficient_by_axis_microvolt_per_K": {"a": {"300 K": [-9, -8, 3, 13], "600 K": [-6, -5, 9, 29], "900 K": [-1, 0, 12, 44]}, "c": {"300 K": [-81, -80, -69, 2], "600 K": [-113, -112, -96, 8], "900 K": [-132, -131, -118, 30]}}, "conductivity_over_relaxation_time_1e18_per_ohm_m_s": {"300 K": [28, 28, 27, 72], "600 K": [33, 33, 33, 71], "900 K": [40, 40, 40, 69]}, "conductivity_over_relaxation_time_by_axis_1e18_per_ohm_m_s": {"a": {"300 K": [35, 35, 35, 100], "600 K": [42, 42, 43, 100], "900 K": [52, 52, 53, 98]}, "c": {"300 K": [13, 13, 10, 12], "600 K": [14, 14, 12, 11], "900 K": [17, 17, 15, 12]}}, "undoped_seebeck_coefficient_microvolt_per_K": {"300 K": -21, "600 K": -22, "900 K": -20}, "undoped_seebeck_coefficient_with_scattering_by_density_of_states_microvolt_per_K": {"300 K": 107, "600 K": 83, "900 K": 64}, "undoped_seebeck_coefficient_by_axis_microvolt_per_K": {"a": {"300 K": -10, "600 K": -6, "900 K": -2}, "c": {"300 K": -81, "600 K": -113, "900 K": -132}}, "undoped_conductivity_over_relaxation_time_1e18_per_ohm_m_s": {"300 K": 28, "600 K": 33, "900 K": 40}, "undoped_conductivity_over_relaxation_time_by_axis_1e18_per_ohm_m_s": {"a": {"300 K": 35, "600 K": 42, "900 K": 52}, "c": {"300 K": 13, "600 K": 14, "900 K": 17}}, "undoped_carriers_of_each_sign_per_cm3": {"300 K": 1.8e+20, "600 K": 2.2e+20, "900 K": 2.9e+20}, "fermi_level_below_the_valence_band_top_eV": {"300 K": [0.49, 0.49, 0.51, 0.91], "600 K": [0.52, 0.52, 0.55, 0.9], "900 K": [0.56, 0.56, 0.58, 0.89]}, "conductivity_mass_in_electron_masses": {"300 K": [0.24, 0.24, 0.25, 0.39], "600 K": [0.26, 0.26, 0.26, 0.4], "900 K": [0.28, 0.28, 0.28, 0.41]}, "seebeck_mass_in_electron_masses": {"300 K": [0.34, 0.34, 0.35, 0.43], "600 K": [0.36, 0.36, 0.37, 0.46], "900 K": [0.38, 0.38, 0.39, 0.5]}, "highest_power_factor_over_relaxation_time_1e10_W_per_m_K2_s": {"300 K": 2.0, "600 K": 6.1, "900 K": 13}, "doping_at_that_power_factor_per_cm3": {"300 K": 4e+20, "600 K": 6e+20, "900 K": 1e+21}, "seebeck_coefficient_at_that_power_factor_microvolt_per_K": {"300 K": 22, "600 K": 35, "900 K": 43}, "overlap_of_these_bands_eV": 0.52}, "structure": {"cell": {"a": 4.605, "c": 9.216}, "sites": [["Sr", "2a", 0, 0, 0], ["Zn", "2c", "1/3", "2/3", 0.25], ["Sn", "2d", "1/3", "2/3", 0.75]], "relaxed_in": "r²SCAN", "starting_structure": "a calculated one from the Materials Project"}, "ground_state": {"method": "r²SCAN", "program": "dft", "energy_above_hull_meV_per_atom": 0, "magnetic_order": "none"}, "notes_on_the_results": {"notes": ["The undoped crystal's own electrons and holes change the coefficient by 10 μV/K or more up to 10²⁰ per cm³ at 300 K, up to 10²⁰ at 600 K and up to 10²⁰ at 900 K, and the second set's often at heavier doping and lower temperature too. Those values, of which some even have their sign reversed, hang on the overlap, and on giving electrons and holes the same relaxation time. r²SCAN can close a real gap. HSE06 gives these bands no gap.", "The bands have an overlap of 0.52 eV, against an overlap of 0.37 eV without spin–orbit coupling. A narrow gap or an overlap can change much with the method, and these results with it.", "Within 0.3 eV of their top, the valence bands have maxima at Γ (one valley) and at Γ (one valley, 0.29 eV lower).", "The sums count the calculated bands' states within 1.2 eV of the band edges, with BoltzTraP2's limit on the Fermi function's argument (fd._FD_XMAX) set to 60. For the second set, our script finds the mean squared velocity at each energy in bins of 0.005 meV, on up to eight randomly shifted k-meshes.", "BoltzTraP2 interpolated the bands from 2,557 k-points that symmetry leaves distinct, and misses further points near the edges by about 2 meV. The crystal's lattice planes lie up to 9.2 Å apart, so each k-point near a band edge was put on a line of 16 across the zone, at right angles to those planes. As a check, the sums were repeated with lines of half as many, and with a Fourier series that is smoother from one line to the next, and on a coarser mesh of the interpolated bands, each time with other random shifts. That changes the given tables of Seebeck coefficients and conductivities by 3% or less, with a coefficient's size taken as at least 86 μV/K and at most 500.", "If the real crystal has a gap, even HSE06 may leave it too narrow or closed, since the structure was relaxed without one, which can move the bonds that set it.", "The undoped values hang on the overlap, and the coefficient above all on the assumption that electrons and holes have the same relaxation time. At 300, 600 and 900 K the two sets disagree even in its sign, so the bands alone don't settle it.", "The highest power factor is sought among the dopings of 10¹⁷ to 10²¹ per cm³ that give the coefficient the carriers' own sign, and leave the Fermi level within 0.5 eV of the overlap. At 900 K it is still rising at one of those limits. At 300, 600 and 900 K its coefficient is under 100 μV/K in size, so the carriers' own conduction of heat would leave a poor thermoelectric.", "The remaining notes are on the crystal's structure and ground state.", "Learned potentials relaxed some other structures of this formula and put them higher, and DFT didn't calculate them, so one may still be lower."]}, "run_times": {"this_property": ["r²SCAN+SOC single point with band energies, 4 runs (6 atoms, 405 k-points): from 13 s (bands at 30 k-points) to 42 s (bands at 240 k-points) on 16 vCPUs (AMD EPYC), summing to 1.9 min.", "r²SCAN+SOC single point with band energies, 8 runs (6 atoms, 405 k-points): from 3.1 min to 5.9 min (both of those: bands at 241 k-points) on 4 vCPUs (Intel Xeon), summing to 31 min.", "BoltzTraP2, band interpolation and Boltzmann transport, 4 runs (6 atoms, 9 bands): from 75 s to 2.6 min (both of those: 2,557 irreducible k-points) on 4 vCPUs (AMD EPYC), summing to 8.2 min.", "BoltzTraP2, band interpolation and search for valleys (6 atoms, 9 bands, 629 irreducible k-points): 18 s on 4 vCPUs (Intel Xeon).", "Together these used 3.1 vCPU-hours."]}}